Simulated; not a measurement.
{"formula": "RbCrP2O7", "space_group": "P2_1/c", "property": "relaxed structure and formation energy", "method": {"name": "r²SCAN+U (U = 1 eV on Cr)", "program": "dft", "known_error": "On oxides and halides with a U in our tests, it missed measured formation enthalpies by 0.03 eV per atom and volumes by 1% on average. Its competing phases and elements may have used one too. Put on one zero, their energies agreed within 0.13 meV per atom in nine of ten, but about one magnetic run in fifty ended in another state."}, "notes": ["A learned potential took the relaxation's first steps, and DFT finished it. No distortion of lower symmetry was looked for, except any that an order of spins or orbitals brings, so the crystal may be unstable against one.", "The hull is built from a list of measured and predicted phases of these elements, in the same method. Most of those were relaxed by a learned potential and then loosely by DFT, which in a few left the potential's cell as it was.", "The energies of the metals with a U, and of O₂, F₂ and Cl₂, each have a shift that is fitted to measured formation enthalpies.", "A label such as P1 counts that element's sites, in the structure's order.", "The formation energy is relative to bcc Rb, Cr's fitted energy, black P (measured enthalpies usually start from red P or else from white P, which lies higher) and O₂'s fitted energy.", "Our list of phases has no other structure of this formula, so none was compared.", "In our tests on oxides, the gap in r²SCAN with a U missed measured ones by 0.5 eV on average, and was about as often too wide as too narrow.", "r²SCAN+U can choose the wrong magnetic order, or give one to a crystal that really has none."], "values": {"formation_energy_eV_per_atom": -2.555, "energy_above_hull_meV_per_atom": 0, "band_gap_eV": 3.46, "gap_is_direct": false, "least_direct_gap_eV": 3.47, "density_g_per_cm3": 3.51, "volume_Å3_per_atom": 13.39, "magnetic_order": "antiferromagnetic", "kind_of_order_is_decided_in_this_method": true, "net_moment_μB_per_formula_unit": 0.0, "dimensions_of_bonding": 3, "is_polar": false, "nearest_neighbours_Å": {"P–O": 1.49, "Cr–O": 1.94, "Rb–O": 2.83}, "neighbours": {"Rb": "10 O at 2.83 to 3.26 Å [1 more O at 3.76 Å]", "Cr": "6 O at 1.94 to 2.01 Å [CrO₆ octahedron, angles 85 to 97°]", "P1 and P2": "4 O at 1.49 to 1.62 Å", "O1, O2 and O6": "1 P at 1.52 to 1.53 Å, 1 Cr at 1.96 to 2.01 Å (P–O–Cr 133 to 140°) and 2 Rb at 2.83 to 3.23 Å", "O3 and O4": "1 P at 1.49 to 1.51 Å, 1 Cr at 1.94 to 1.99 Å (P–O–Cr 161 to 163°) and 1 Rb at 3.09 to 3.26 Å", "O5": "2 P at 1.61 and 1.62 Å (124° apart) and 1 Rb at 3.18 Å", "O7": "1 P at 1.53 Å, 1 Cr at 1.99 Å (P–O–Cr 128°) and 1 Rb at 2.86 Å"}, "shortest_distances_of_other_pairs_Å": {"Rb–P": 3.5, "Rb–Cr": 3.81}, "lowest_mixture_of_other_formulas": [{"formula": "CrPO4", "space_group": "Imma", "share_of_atoms": 0.545, "formation_energy_eV_per_atom": -2.47, "structure_is_from": "the Materials Project"}, {"formula": "RbPO3", "space_group": "P2_1/c", "share_of_atoms": 0.455, "formation_energy_eV_per_atom": -2.535, "structure_is_from": "the Materials Project"}], "energy_above_that_mixture_meV_per_atom": -56}, "measured": ["Measured at 298 K: a = 7.475 Å, b = 9.888 Å, c = 8.226 Å and β = 106.01° (Zeitschrift für Kristallographie - New Crystal Structures 226, 443, 2011; COD 8103268). The relaxed volume is 0.8% larger. In the measured cell, the relaxed fractional coordinates put every atom within 0.03 Å of its measured place.", "Measured: volume 13.28 Å³/atom (298 K, diffraction)."], "structure": {"cell": {"a": 7.485, "b": 9.921, "c": 8.255, "beta": 106}, "sites": [["Rb", "4e", 0.185, 0.1864, 0.0506], ["Cr", "4e", 0.2373, 0.6005, 0.2608], ["P", "4e", 0.1309, 0.5964, 0.8327], ["P", "4e", 0.4339, 0.6328, 0.6887], ["O", "4e", 0.009, 0.5014, 0.2747], ["O", "4e", 0.0866, 0.7372, 0.758], ["O", "4e", 0.1454, 0.5898, 0.0166], ["O", "4e", 0.3189, 0.6037, 0.5111], ["O", "4e", 0.3299, 0.5537, 0.8089], ["O", "4e", 0.3706, 0.0757, 0.7663], ["O", "4e", 0.4439, 0.7188, 0.2402]], "relaxed_in": "r²SCAN+U (U = 1 eV on Cr)", "before_relaxation": {"source": "a measured one from the Crystallography Open Database", "space_group": "P2_1/c", "cell": {"a": 7.475, "b": 9.888, "c": 8.226, "beta": 106.01}, "sites": [["Rb", "4e", 0.1864, 0.1885, 0.0493], ["Cr", "4e", 0.2373, 0.6005, 0.2603], ["P", "4e", 0.1309, 0.5958, 0.8322], ["P", "4e", 0.4341, 0.6328, 0.6878], ["O", "4e", 0.0101, 0.5022, 0.2743], ["O", "4e", 0.0868, 0.7368, 0.7579], ["O", "4e", 0.1471, 0.589, 0.0165], ["O", "4e", 0.3199, 0.6051, 0.5101], ["O", "4e", 0.3293, 0.5532, 0.8068], ["O", "4e", 0.371, 0.0748, 0.7678], ["O", "4e", 0.4443, 0.7191, 0.2409]]}}, "notes_on_the_results": {"notes": ["Through its 6 O, Cr shares corners with 6 P. Through its 4 O, each P shares corners with 3 Cr and 1 P (P–O–P 124°). That count leaves out Rb.", "The relaxed crystal is itself among the listed phases, one from the Materials Project, and the Materials Project or the COD lists a sample in its space group.", "Occupations of the d shells' natural orbitals, out of 1 for each spin, with U = 1 eV on Cr: Cr, majority 0.98 × 2, 0.97, 0.27, 0.26 and minority 0.22, 0.21, 0.09, 0.08, 0.07.", "The band gap is indirect, from the zone-boundary point k = (0.5, 0.5, −0.5) to the zone-boundary point k = (0, 0, 0.5). The least direct gap lies at a point near k = (0.02, 0, −0.31). Here k is in the reciprocal axes of the conventional cell."]}, "run_times": {"relaxation_and_ground_state": ["The learned potential PET-OMat, first guess at the structure, which DFT may not use (44 atoms): 18 s on 4 vCPUs (Intel Xeon).", "r²SCAN+U single point, 23 runs: from 9 s (44 atoms, 20 k-points, light settings) to 97 s (44 atoms, 72 k-points, spin-polarised) on 16 vCPUs (AMD EPYC), summing to 12 min.", "r²SCAN+U relaxation (44 atoms, 20 k-points, spin-polarised, 7 steps): 40 s on 16 vCPUs (AMD EPYC).", "r²SCAN+U single point with band energies, 3 runs (44 atoms, 72 k-points, spin-polarised): from 1.9 min (bands at 25 k-points) to 2.5 min (bands at 68 k-points) on 16 vCPUs (AMD EPYC), summing to 6.5 min.", "Together these used 5.2 vCPU-hours."]}}